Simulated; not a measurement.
{"formula": "SnF3", "space_group": "Fm-3m", "property": "orbital make-up of the electronic states", "method": {"name": "r²SCAN, with Löwdin's projections of the states", "program": "our DFT code", "known_error": "In our tests on 61 crystals, our DFT code and VASP agreed within 0.05 eV on a centre and 1 point on a share nine times in ten, but another choice of orbitals often changes a share by 10 to 60% of itself, and typically moves a centre by 0.1 eV, or by 0.3 for an early metal's d and 0.7 for a metal's p."}, "notes": ["Our DFT code projects the states on free atoms' orbitals, made orthogonal by Löwdin's method, and our own script averages over energy, so counts and shares are approximate.", "A shell's centre is the mean energy of the middle 80% of its filled states, over all its element's atoms, and its marks are the means around their 10% and 90% points. Its count includes its share of the bonds, so a formally empty shell has one too.", "What a shell has below the lowest energy that is counted, as in the 2s bands of N, O and F, is left out, so its count can be short.", "Energies are from the valence-band top, and states are counted down to −12 eV, or −17 for Sn 5s. A shell may have gaps between its marks, so its centre is a mean and needn't be a level. Weight in a distant band can pull a mark far out, and the centre too.", "The shares of the highest filled and the lowest empty state are means over any states that are degenerate with them. Those within 0.3 eV can differ, since a flatter band nearby can outweigh that state.", "The rest of the states lies in shells that aren't named, such as most elements' outer s, or in no orbital, as between the atoms.", "These states are calculated without spin–orbit coupling, which would split Sn 5p.", "The remaining notes are on the crystal's structure and ground state.", "A real form can lie above another if it is made at high pressure or temperature. DFT can also misrank two forms, as r²SCAN puts rutile above anatase, and hcp Co above bcc.", "The gap of a halide in r²SCAN is typically 25 to 35% too narrow, by our tests."], "caution": "The crystal's structure or ground state is in some doubt; see the notes after the results.", "values": {"filled_shells": {"Sn 5s": {"electrons_per_atom": 1.2, "centre_eV": -3.85, "lower_mark_eV": -8.2, "upper_mark_eV": -0.2}, "Sn 5p": {"electrons_per_atom": 0.6, "centre_eV": -5.1, "lower_mark_eV": -6.4, "upper_mark_eV": -3.3}, "F 2p": {"electrons_per_atom": 5.6, "centre_eV": -3.89, "lower_mark_eV": -6.2, "upper_mark_eV": -3.0}}, "shares_within_0.3_eV_of_the_valence_band_top_percent": {"Sn 5s": 56, "F 2p": 38, "Sn 5p": 2, "the rest": 4}, "shares_within_0.3_eV_of_the_conduction_band_bottom_percent": {"Sn 5p": 40, "Sn 5s": 36, "F 2p": 13, "the rest": 11}, "shares_of_the_highest_filled_state_percent": {"Sn 5s": 56, "F 2p": 40, "the rest": 3}, "shares_of_the_lowest_empty_state_percent": {"Sn 5p": 42, "Sn 5s": 36, "F 2p": 11, "the rest": 12}}, "structure": {"cell": {"a": 8.703}, "sites": [["Sn", "4a", 0, 0, 0], ["Sn", "4b", 0.5, 0.5, 0.5], ["F", "24e", 0.2273, 0, 0]], "relaxed_in": "r²SCAN", "starting_structure": "a calculated one from the Materials Project"}, "ground_state": {"method": "r²SCAN", "program": "our DFT code", "energy_above_hull_meV_per_atom": 36, "magnetic_order": "none"}, "notes_on_the_results": {"notes": ["The remaining notes are on the crystal's structure and ground state.", "The crystal lies 36 meV per atom above another structure of this formula, one built by analogy with a form of SnGeF₆, in space group C2/c."]}, "run_times": {"this_property": ["Our DFT code, r²SCAN single point with density of states (8 atoms, 5×5×5 k-mesh, 11×11×11 k-mesh for the density of states): 12 s on 4 vCPUs (Intel Xeon)."]}}